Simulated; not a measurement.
{"formula": "Sr2Cu2CoO7", "space_group": "P1", "property": "magnetic ground state among collinear orders", "method": {"name": "r²SCAN+U (U = 2.3 eV on Co)", "program": "dft", "known_error": "On oxides and halides with a U in our tests, it told rightly whether a magnet has a net moment or is an antiferromagnet in 158 of 184, missed measured ordered moments by 0.3 μB on average, and gave an order to 10 of 11 that really have none. Its competing phases and elements may have used any of our builds. Put on one zero, their energies agreed within 0.13 meV per atom in nine of ten, but about one magnetic run in fifty ended in another state."}, "notes": ["The moments are spins alone, and a site's is that within a sphere whose radius is about 0.4 of its atom's shortest bond.", "A label such as Co1 counts that element's sites, in the structure's order.", "The polarisation is averaged over about 0.1 eV.", "Moments that are too large can reverse the polarisation's sign, as they do in iron."], "caution": "Some of these results are doubtful; see the notes after them.", "values": {"magnetic_order": "ferromagnetic", "kind_of_order_is_decided_in_this_method": false, "net_moment_μB_per_formula_unit": 3.25, "magnetisation_T": 0.25, "site_moments_μB": {"Co1": 2.29, "Co2": 2.34, "O3": 0.15, "O10": 0.15, "O2": 0.19, "O8": 0.18, "O1": 0.19, "O9": 0.18}, "spin_polarisation_at_fermi_level_percent": 24, "list_of_orders": [{"order": "spins opposed in none of the Co1–Co2 pairs at 3.16 Å, none at 3.20 Å, all at 4.10 Å and none at 11.65 Å", "energy_meV_per_magnetic_atom": -1.2}, {"order": "spins opposed in none of the Co1–Co2 pairs at 3.16 Å, none at 3.20 Å, all at 4.10 Å and all at 11.65 Å", "energy_meV_per_magnetic_atom": -0.5}, {"order": "parallel spins", "energy_meV_per_magnetic_atom": 0}, {"order": "spins opposed in none of the Co1–Co2 pairs at 3.16 Å, none at 3.20 Å, none at 4.10 Å and all at 11.65 Å", "energy_meV_per_magnetic_atom": 0.1}, {"order": "spins opposed in all of the Co1–Co2 pairs at 3.16 Å, all at 3.20 Å, all at 4.10 Å and all at 11.65 Å", "energy_meV_per_magnetic_atom": 33}]}, "structure": {"cell": {"a": 5.114, "b": 5.137, "c": 11.685, "alpha": 81.98, "beta": 85.23, "gamma": 89}, "sites": [["Sr", "1a", 0, 0, 0], ["Sr", "1a", 0.0805, 0.1362, 0.566], ["Sr", "1a", 0.4994, 0.5046, 0.9999], ["Sr", "1a", 0.5799, 0.6407, 0.566], ["Cu", "1a", 0.1088, 0.7019, 0.3783], ["Cu", "1a", 0.469, 0.9393, 0.1877], ["Cu", "1a", 0.6091, 0.2033, 0.3786], ["Cu", "1a", 0.9686, 0.4378, 0.1873], ["Co", "1a", 0.4953, 0.1365, 0.783], ["Co", "1a", 0.9942, 0.5043, 0.783], ["O", "1a", 0.0143, 0.5315, 0.9289], ["O", "1a", 0.068, 0.6234, 0.6371], ["O", "1a", 0.1262, 0.1588, 0.783], ["O", "1a", 0.2158, 0.7054, 0.1595], ["O", "1a", 0.2248, 0.2031, 0.1499], ["O", "1a", 0.3537, 0.4386, 0.416], ["O", "1a", 0.3608, 0.9366, 0.4067], ["O", "1a", 0.5156, 0.0179, 0.9287], ["O", "1a", 0.5694, 0.1098, 0.6372], ["O", "1a", 0.6239, 0.477, 0.783], ["O", "1a", 0.7186, 0.2041, 0.157], ["O", "1a", 0.7227, 0.7012, 0.151], ["O", "1a", 0.8539, 0.9392, 0.4149], ["O", "1a", 0.86, 0.4362, 0.4088]], "relaxed_in": "r²SCAN+U (U = 2.3 eV on Co)", "starting_structure": "a calculated one from the Materials Project"}, "ground_state": {"method": "r²SCAN+U", "program": "dft", "energy_above_hull_meV_per_atom": 218}, "notes_on_the_results": {"notes": ["By their coarse meshes of k-points, the list's energies can be several meV off.", "The crystal's relaxation began in space group Ima2 with 24 atoms in the primitive cell, and didn't keep that symmetry.", "The magnetic order is undecided, since the lowest states are too close to rank with confidence. One of them has a net moment of 0.2 μB per formula unit, and the values are for another.", "This is the lowest state found from 32 collinear starts. The list's distances and energies, per Co, are from rougher runs with fewer k-points, on one structure close to the final one. The differences below zero are too small for those runs to tell, and the lowest had no final run. The list leaves out further states, from +25 up.", "Parallel spins gain 199 meV per Co by a distortion that changes the crystal's symmetry, to which an opposed order led.", "The electrons with a U may settle in several states, and this is the lowest that a search found in this cell.", "The crystal comes out as a metal with its U, which suits insulators: a U favours moments, and an order of charges or orbitals that would open a gap can be missed."]}}